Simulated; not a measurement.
{"formula": "Nb3NiC", "space_group": "Cmcm", "property": "Bader charges", "method": {"name": "r²SCAN, with Bader's analysis of the density", "program": "our DFT code", "known_error": "In our tests on over 100 crystals, our DFT code's and VASP's mean charges of an element differed by 0.01 e in the median, and by about 0.3 e at most, in perchlorates, where our DFT code's match a calculation with all the electrons."}, "notes": ["A Bader charge is not an oxidation state: in a salt it's usually smaller, and in an alloy it also counts how the atoms share the space.", "Our own script averages the atoms' charges, and gives any maximum of the density on a bond between two like atoms of a non-metal or metalloid to those atoms.", "Electrons between the atoms, as in an electride, count as an atom's unless the density has a maximum there."], "structure": {"cell": {"a": 3.216, "b": 10.44, "c": 8.436}, "sites": [["Nb", "4c", 0, 0.0593, 0.25], ["Nb", "8f", 0, 0.3665, 0.057], ["Ni", "4c", 0, 0.7471, 0.25], ["C", "4a", 0, 0, 0]], "relaxed_in": "r²SCAN", "starting_structure": "a calculated one from the Alexandria database"}, "values": {"mean_charges_e": {"Nb": 1.11, "Ni": -1.39, "C": -1.95}, "mean_basin_volumes_Å3": {"Nb": 14.3, "Ni": 16.5, "C": 11.3}}, "ground_state": {"method": "r²SCAN", "program": "our DFT code", "energy_above_hull_meV_per_atom": 56, "magnetic_order": "none"}, "run_times": {"this_property": ["Our DFT code, r²SCAN single point with Bader charges (10 atoms, 600 k-points): 48 s on 4 vCPUs (AMD EPYC)."]}}